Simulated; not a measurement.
{"formula": "SnSe2", "space_group": "P6_3mc", "property": "Bader charges", "method": {"name": "r²SCAN+rVV10, with Bader's analysis of the density", "program": "our DFT code", "known_error": "In our tests on over 100 crystals, our DFT code's and VASP's mean charges of an element differed by 0.01 e in the median, and by about 0.3 e at most, in perchlorates, where our DFT code's match a calculation with all the electrons."}, "notes": ["A Bader charge is not an oxidation state: in a salt it's usually smaller, and in an alloy it also counts how the atoms share the space.", "Our own script averages the atoms' charges, and gives any maximum of the density on a bond between two like atoms of a non-metal or metalloid to those atoms.", "The values leave out spin–orbit coupling."], "caution": "The crystal's structure or ground state is in some doubt; see the notes after the results.", "structure": {"cell": {"a": 3.825, "c": 12.457}, "sites": [["Sn", "2b", "1/3", "2/3", 0], ["Se", "2a", 0, 0, 0.1267], ["Se", "2b", "1/3", "2/3", 0.3735]], "relaxed_in": "r²SCAN+rVV10", "starting_structure": "a calculated one from the Alexandria database"}, "values": {"mean_charges_e": {"Sn": 1.37, "Se": -0.68}, "mean_basin_volumes_Å3": {"Sn": 16.7, "Se": 31.1}}, "ground_state": {"method": "r²SCAN+rVV10", "program": "our DFT code", "energy_above_hull_meV_per_atom": 0, "magnetic_order": "none"}, "notes_on_the_results": {"notes": ["The remaining notes are on the crystal's structure and ground state.", "At its size, the gap in r²SCAN+rVV10 is typically 20 to 40% too narrow, by our tests, and can be under half the real one."]}, "run_times": {"this_property": ["Our DFT code, r²SCAN+rVV10 single point with Bader charges (6 atoms, 300 k-points): 15 s on 4 vCPUs (AMD EPYC)."]}}